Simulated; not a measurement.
{"formula": "BaSrAl4O8", "space_group": "Imm2", "property": "elastic stiffness", "method": {"name": "r²SCAN, from the stresses under strains of about 1% with the atoms relaxed, at 0 K", "program": "dft", "known_error": "In our tests of r²SCAN on semiconductors and insulators without moments, the bulk modulus was typically 6% from the measured one (167 crystals), and the shear modulus 4%, mostly too high (57)."}, "notes": ["The constants are the independent ones, in Voigt's notation, with x along a and y in the plane of a and b.", "The first three moduli are a polycrystal's, as Hill's means of Reuss's and Voigt's bounds, and they give the sound speeds and the Debye temperature. The hydrostatic bulk modulus is a single crystal's, in the limit of zero pressure. The minimum conductivity is Cahill's estimate of what vibrations alone would carry in the same solid fully disordered, at high temperature, and isn't the crystal's.", "An elastically stable crystal can still have unstable vibrations.", "The remaining notes are on the crystal's structure and ground state.", "The gap in r²SCAN is typically 20 to 30% too narrow, by our tests."], "structure": {"cell": {"a": 8.35, "b": 9.113, "c": 5.086}, "sites": [["Ba", "2a", 0, 0, 0], ["Sr", "2b", 0, 0.5, 0.45], ["Al", "8e", 0.203, 0.3329, 0.9679], ["O", "4c", 0.2134, 0, 0.5761], ["O", "4d", 0, 0.3289, 0.052], ["O", "8e", 0.217, 0.3227, 0.623]], "relaxed_in": "r²SCAN", "starting_structure": "a calculated one, made by putting other elements into a structure from the Materials Project or the Crystallography Open Database and relaxing it with the learned potential PET-OMat"}, "values": {"bulk_modulus_GPa": 91.1, "shear_modulus_GPa": 53.1, "young_modulus_GPa": 133, "poisson_ratio": 0.26, "elastically_stable": true, "elastic_constants_GPa": {"C11": 153, "C12": 52.7, "C13": 44.7, "C22": 193, "C23": 68.4, "C33": 151, "C44": 56.2, "C55": 50.2, "C66": 49.5}, "density_g_per_cm3": 3.95, "hydrostatic_bulk_modulus_GPa": 90.0, "bulk_modulus_bounds_GPa": [90.0, 92.2], "shear_modulus_bounds_GPa": [52.8, 53.3], "universal_anisotropy_index": 0.08, "bulk_over_shear_modulus": 1.72, "young_moduli_along_x_y_z_GPa": [134, 155, 122], "linear_compressibilities_along_x_y_z_per_TPa": [4.45, 2.48, 4.18], "longitudinal_sound_speed_km_per_s": 6.4, "transverse_sound_speed_km_per_s": 3.66, "mean_sound_speed_km_per_s": 4.07, "debye_temperature_K": 505, "minimum_lattice_thermal_conductivity_W_per_m_K": 1.3}, "ground_state": {"method": "r²SCAN", "program": "dft", "energy_above_hull_meV_per_atom": 0, "magnetic_order": "none"}, "run_times": {"this_property": ["r²SCAN relaxation in a fixed cell for the elastic constants, 7 runs (14 atoms, 96 k-points): from 9 s (1 step) to 22 s (5 steps) on 16 vCPUs (AMD EPYC), summing to 1.9 min."]}}